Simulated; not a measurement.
{"formula": "Pd5Zn2Si", "space_group": "Pbam", "property": "relaxed structure and formation energy", "method": {"name": "r²SCAN", "program": "dft", "known_error": "On alloys and other crystals with few anions or none in our tests, it missed measured formation enthalpies by 0.05 eV per atom and volumes by 1.5% on average. Its competing phases and elements may have used any of our builds. Put on one zero, their energies agreed within 0.13 meV per atom in nine of ten, but about one magnetic run in fifty ended in another state."}, "notes": ["A learned potential took the relaxation's first steps, and DFT finished it. No distortion of lower symmetry was looked for, except any that an order of spins or orbitals brings, so the crystal may be unstable against one.", "The hull is built from a list of measured and predicted phases of these elements, in the same method. Most of those were relaxed by a learned potential and then loosely by DFT, which in a few left the potential's cell as it was.", "In our tests the cohesive energies of 22 transition metals missed by 0.4 eV per atom on average, and a compound carries its elements' errors in proportion.", "The states at the Fermi level are averaged over about 0.1 eV.", "A label such as Pd1 counts that element's sites, in the structure's order.", "The formation energy is relative to fcc Pd (ferromagnetic in r²SCAN, unlike the real metal; the moments lower that metal by about 10 meV per Pd atom), hcp Zn and diamond Si.", "Our list of phases has no other structure of this formula, so none was compared."], "structure": {"cell": {"a": 5.423, "b": 10.316, "c": 4.028}, "sites": [["Pd", "2a", 0, 0, 0], ["Pd", "4g", 0.1002, 0.2729, 0], ["Pd", "4h", 0.177, 0.6008, 0.5], ["Zn", "4h", 0.1458, 0.855, 0.5], ["Si", "2c", 0, 0.5, 0]], "relaxed_in": "r²SCAN", "before_relaxation": {"source": "a calculated one from the Alexandria database", "space_group": "Pbam", "cell": {"a": 5.467, "b": 10.417, "c": 4.077}, "sites": [["Pd", "2a", 0, 0, 0], ["Pd", "4g", 0.1007, 0.2723, 0], ["Pd", "4h", 0.1757, 0.6008, 0.5], ["Zn", "4h", 0.1456, 0.8552, 0.5], ["Si", "2c", 0, 0.5, 0]]}}, "values": {"formation_energy_eV_per_atom": -0.603, "energy_above_hull_meV_per_atom": 0, "cohesive_energy_eV_per_atom": 4.12, "band_gap_eV": 0.0, "states_at_fermi_level_per_eV_per_atom": 0.23, "unenhanced_sommerfeld_coefficient_mJ_per_K2_per_mol_of_atoms": 0.55, "density_g_per_cm3": 10.18, "volume_Å3_per_atom": 14.08, "magnetic_order": "none", "dimensions_of_bonding": 3, "is_polar": false, "nearest_neighbours_Å": {"Pd–Si": 2.41, "Pd–Zn": 2.58}, "neighbours": {"Pd1": "4 Zn at 2.63 Å, 2 Si at 2.71 Å and 6 Pd (4 at 2.86 and 2 at 2.87 Å)", "Pd2": "1 Si at 2.41 Å, 4 Zn (2 at 2.58 and 2 at 2.75 Å) and 7 Pd at 2.75 to 2.94 Å", "Pd3": "2 Si at 2.46 Å, 4 Zn at 2.58 to 2.92 Å and 7 Pd (3 at 2.83, 2 at 2.86 and 2 at 2.94 Å)", "Zn": "10 Pd at 2.58 to 2.92 Å", "Si": "8 Pd (2 at 2.41, 4 at 2.46 and 2 at 2.71 Å) [cube]"}, "shortest_distances_of_other_pairs_Å": {"Zn–Si": 3.16, "Zn–Zn": 3.38}, "lowest_mixture_of_other_formulas": [{"formula": "Pd3Si", "space_group": "Pnma", "share_of_atoms": 0.5, "formation_energy_eV_per_atom": -0.608, "structure_is_from": "the Materials Project"}, {"formula": "PdZn", "space_group": "P4/mmm", "share_of_atoms": 0.5, "formation_energy_eV_per_atom": -0.596, "structure_is_from": "the Materials Project"}], "energy_above_that_mixture_meV_per_atom": -1}, "notes_on_the_results": {"notes": ["The relaxed crystal is itself among the listed phases, one from Alexandria.", "No lower state came from starting with parallel spins.", "Its electrons could fill whole bands, but these overlap the next by at least 1.38 eV."]}, "run_times": {"relaxation_and_ground_state": ["The learned potential PET-MAD, first guess at the structure, which DFT may not use (16 atoms): 10 s on 4 vCPUs (Intel Xeon).", "r²SCAN single point, 5 runs (16 atoms): from 11 s (168 k-points, light settings) to 68 s (400 k-points) on 4 vCPUs, summing to 2.6 min.", "r²SCAN relaxation (16 atoms, 180 k-points, 5 steps): 74 s on 4 vCPUs (Intel Xeon Platinum 8124M).", "r²SCAN relaxation (16 atoms, 400 k-points, 5 steps): 15 s on 16 vCPUs (AMD EPYC).", "r²SCAN single point with band energies (16 atoms, 210 k-points, bands at 198 k-points): 93 s on 4 vCPUs (Intel Xeon 6975P-C).", "Together these used 26 vCPU-minutes."]}}